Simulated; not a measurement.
{"formula": "MgSi", "space_group": "P2_1/m", "property": "relaxed structure and formation energy", "method": {"name": "r²SCAN", "program": "dft", "known_error": "On alloys and other crystals with few anions or none in our tests, it missed measured formation enthalpies by 0.05 eV per atom and volumes by 1.5% on average. Its competing phases and elements may have used one too. Put on one zero, their energies agreed within 0.13 meV per atom in nine of ten, but about one magnetic run in fifty ended in another state."}, "notes": ["A learned potential took the relaxation's first steps, and DFT finished it. No distortion of lower symmetry was looked for, except any that an order of spins or orbitals brings, so the crystal may be unstable against one.", "The hull is built from a list of measured and predicted phases of these elements, in the same method. Most of those were relaxed by a learned potential and then loosely by DFT, which in a few left the potential's cell as it was.", "The states at the Fermi level are averaged over about 0.1 eV.", "A label such as Mg1 counts that element's sites, in the structure's order.", "The formation energy is relative to hcp Mg and diamond Si.", "The relaxed crystal is itself among the listed phases, one from the Materials Project."], "structure": {"cell": {"a": 5.167, "b": 3.609, "c": 12.274, "beta": 97.36}, "sites": [["Mg", "2e", 0.0384, 0.25, 0.2777], ["Mg", "2e", 0.2524, 0.25, 0.9437], ["Mg", "2e", 0.425, 0.25, 0.6111], ["Si", "2e", 0.5209, 0.25, 0.2092], ["Si", "2e", 0.7336, 0.25, 0.8738], ["Si", "2e", 0.8959, 0.25, 0.5389]], "relaxed_in": "r²SCAN", "before_relaxation": {"source": "a calculated one from the Open Quantum Materials Database", "space_group": "P2_1/m", "cell": {"a": 5.2, "b": 3.605, "c": 12.28, "beta": 97.16}, "sites": [["Mg", "2e", 0.0396, 0.25, 0.2778], ["Mg", "2e", 0.2501, 0.25, 0.9444], ["Mg", "2e", 0.424, 0.25, 0.6116], ["Si", "2e", 0.5241, 0.25, 0.2093], ["Si", "2e", 0.7329, 0.25, 0.8739], ["Si", "2e", 0.8941, 0.25, 0.5391]]}}, "values": {"formation_energy_eV_per_atom": -0.032, "energy_above_hull_meV_per_atom": 120, "cohesive_energy_eV_per_atom": 3.22, "band_gap_eV": 0.0, "states_at_fermi_level_per_eV_per_atom": 0.21, "unenhanced_sommerfeld_coefficient_mJ_per_K2_per_mol_of_atoms": 0.49, "density_g_per_cm3": 2.3, "volume_Å3_per_atom": 18.91, "magnetic_order": "none", "dimensions_of_bonding": 3, "is_polar": false, "nearest_neighbours_Å": {"Si–Si": 2.36, "Mg–Si": 2.69}, "neighbours": {"Mg1": "6 Si at 2.70 to 2.94 Å and 6 Mg (2 at 3.42 and 4 at 3.44 Å) [1 more Si at 3.38 Å]", "Mg2": "6 Si at 2.71 to 2.95 Å and 4 Mg (2 at 3.29 and 2 at 3.44 Å) [1 more Si at 3.37 Å]", "Mg3": "6 Si at 2.69 to 2.93 Å and 6 Mg (2 at 3.42 and 4 at 3.44 Å) [1 more Si at 3.41 Å]", "Si1": "2 Si at 2.38 Å (98° apart) and 6 Mg at 2.70 to 2.95 Å [1 more Mg at 3.37 Å]", "Si2": "2 Si at 2.38 Å (98° apart) and 6 Mg at 2.71 to 2.94 Å [1 more Mg at 3.41 Å]", "Si3": "2 Si at 2.36 Å (100° apart) and 6 Mg at 2.69 to 2.93 Å [1 more Mg at 3.38 Å]"}, "lowest_mixture_of_other_formulas": [{"formula": "Mg2Si", "space_group": "Fm-3m", "share_of_atoms": 0.75, "formation_energy_eV_per_atom": -0.204, "structure_is_from": "the Materials Project"}, {"formula": "Si", "share_of_atoms": 0.25}], "energy_above_that_mixture_meV_per_atom": 120}, "notes_on_the_results": {"notes": ["Another structure of this formula, one built by analogy with a form of SrSi, in space group Pnma, lies 5 meV per atom below the crystal, which counts as a tie, and has nearly the same volume.", "No moments survive from a start with parallel spins.", "Its electrons could fill whole bands, but these overlap the next by at least 1.21 eV."]}, "run_times": {"relaxation_and_ground_state": ["The learned potential PET-MAD, first guess at the structure, which DFT may not use (12 atoms): 9 s on 4 vCPUs (Intel Xeon).", "r²SCAN single point, 4 runs (12 atoms): from 7 s (144 k-points, light settings) to 29 s (144 k-points, spin-polarised, light settings) on 4 vCPUs, summing to 61 s.", "r²SCAN relaxation (12 atoms, 168 k-points, 6 steps): 17 s on 4 vCPUs (Intel Xeon 6975P-C).", "r²SCAN single point with band energies (12 atoms, 192 k-points, bands at 291 k-points): 18 s on 4 vCPUs (AMD EPYC 9R05).", "Together these used 7.0 vCPU-minutes."]}}